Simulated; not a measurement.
{"formula": "FrRb3Au4", "space_group": "R-3m", "property": "Mössbauer parameters", "of": {"nucleus": "197Au"}, "method": {"name": "r²SCAN", "program": "dft", "known_error": "Those of linear gold(I) were 11 to 38% too small, and those of square-planar gold(III) up to 1.9 mm/s off, most of all where the measured one is near zero."}, "notes": ["Spin–orbit coupling is left out, which can move the gradients at and beside Au. In our tests it moved some heavy elements' by next to nothing, and Bi's in Bi₂Se₃ by over half.", "The line was fitted to shifts from −1.47 to +2.45 mm/s, so one outside that range may be further off.", "The remaining notes are on the crystal's structure and ground state.", "Nearly all the compounds of Fr from which the hull is built are copies of like elements' compounds, so a missing competing phase is likelier than usual.", "In an intermetallic compound, boride, carbide or silicide of a transition metal, the gap in r²SCAN can be too wide as well as too narrow."], "structure": {"cell": {"a": 5.882, "c": 28.943}, "sites": [["Fr", "3a", 0, 0, 0], ["Rb", "3b", 0, 0, 0.5], ["Rb", "6c", 0, 0, 0.2491], ["Au", "6c", 0, 0, 0.1277], ["Au", "6c", 0, 0, 0.3786]], "relaxed_in": "r²SCAN", "starting_structure": "a guess, made by putting other elements into another crystal's structure, with its cell estimated from like compounds, by learned potentials and a fit to DFT's volumes"}, "values": {"sites": {"Au1": {"isomer_shift_mm_per_s": null, "quadrupole_splitting_mm_per_s": 0.02, "Vzz_1e21_V_per_m2": 0.189, "asymmetry": 0, "Vzz_axis": "along c (along its bonds to Fr and Rb)"}, "Au2": {"isomer_shift_mm_per_s": null, "quadrupole_splitting_mm_per_s": -0.02, "Vzz_1e21_V_per_m2": -0.161, "asymmetry": 0, "Vzz_axis": "along c (towards a neighbouring Rb)"}}}, "ground_state": {"method": "r²SCAN", "program": "dft", "energy_above_hull_meV_per_atom": 28, "magnetic_order": "none"}, "notes_on_the_results": {"notes": ["The parameters are for atoms at rest. Velocities are for the γ ray of 77.3 keV. The splitting has the sign of eQVzz, for the ground level's tabulated quadrupole moment Q of +547 mb (Stone, IAEA, INDC(NDS)-0833, 2021). A site's number counts its element's sites in the structure's order.", "At Au1 the isomer shift comes out as +8.07 mm/s.", "At Au2 the isomer shift comes out as +8.41 mm/s.", "By Löwdin's projections in the DFT code, Au1's d orbitals hold 9.95 electrons, and dxy + dx²−y² − (dxz + dyz)/2 − dz² is 0.00, with z along the axis of Vzz; Au2's d orbitals hold 9.95 electrons, and dxy + dx²−y² − (dxz + dyz)/2 − dz² is 0.00, with z along the axis of Vzz. These counts move charge from anions to cations, so they compare only between sites with like neighbours, and to about 0.03 electron. A positive imbalance makes Vzz more positive, but uneven p orbitals, which aren't counted, often outweigh it.", "The isomer shift is against a source in Pt, from the density at the nucleus by a straight line that is fitted to the measured shifts of 12 sites. It misses those by nearly a fifth of their range, so the shift isn't given as a value."]}, "run_times": {"this_property": ["r²SCAN single point with electric field gradients (8 atoms, 196 k-points): 22 s on 4 vCPUs (Intel Xeon).", "r²SCAN single point (8 atoms, 196 k-points): 42 s on 4 vCPUs (Intel Xeon).", "Together these used 4.3 vCPU-minutes."]}}